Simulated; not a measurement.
{"formula": "Mg2Sb", "space_group": "C2/m", "property": "optical response and colour of a metal", "method": {"name": "r²SCAN", "program": "dft", "known_error": "In our tests on 21 metals, its reflectance near 633 nm missed the measured one by 4 percentage points in the median, but by 19 to 28 in copper, TiN and AuAl₂, and in an earlier test by 38 in VN."}, "notes": ["The spectrum is that of independent particles, without local fields or spin–orbit coupling. The free electrons' damping isn't calculated, but taken as 0.1 eV. The transitions between bands are smeared by 0.1 eV, and their lifetimes, which would smooth peaks and dips, are left out.", "A reflectance is a flat surface's at normal incidence, and the colour is that of its mirror reflection in daylight. They and ε are means over polarisations. The film is free-standing and has that mean ε, and the sunlight is AM1.5G. The sphere is far smaller than the wavelength, and a value for a range is a mean over photon energy. The dip is the lowest clear local minimum from 390 to 750 nm, and its place is only rough.", "The lowest plasmon is taken as the first energy at which ε₁ rises through zero with an ε₂ under 2, or under 5 if that zero is sharp. The strongest peak of energy loss can lie far higher. Over 8 eV ε₁ often grazes zero, so the plasmon can be many eV wide, and another zero could have counted. Its energy hasn't been tested against measurement."], "caution": "The crystal's structure or ground state is in some doubt; see the notes after the results.", "values": {"unscreened_plasma_energy_of_free_electrons_eV": 5.24, "least_unscreened_plasma_energy_over_polarisations_eV": 3.63, "polarisation_of_plasmon_and_onset": "in the direction in which the crystal conducts best", "lowest_plasmon_eV": 13.39, "interband_onset_eV": null, "reflectance_percent": {"450 nm": 52, "550 nm": 44, "633 nm": 46, "650 nm": 45}, "permittivity_at_633_nm": {"ε1": 3.5, "ε2": 14}, "dip_in_reflectance": {"wavelength_nm": 520, "reflectance_percent": 42}, "interband_ε2": {"0.5 eV": 14, "0.75 eV": 15, "1 eV": 13, "1.25 eV": 12, "1.5 eV": 13, "2 eV": 14, "3 eV": 17, "5 eV": 6.2}, "colour_CIELAB": {"L*": 73, "a*": 5, "b*": -6, "C*": 8}, "sunlight_absorbed_by_an_opaque_piece_percent": 47, "daylight_through_a_10_nm_film_percent": 31, "width_of_hyperbolic_range_eV": 0.0, "absorption_of_a_small_sphere_in_water_um2_per_um3": {"400 to 700 nm": 13, "700 to 1350 nm": 8.7}, "mean_interband_ε2_from_800_to_2500_nm": 13}, "structure": {"cell": {"a": 6.273, "b": 6.281, "c": 7.313, "beta": 95.92}, "sites": [["Mg", "4g", 0, 0.2431, 0], ["Mg", "4i", 0.2739, 0, 0.333], ["Sb", "4i", 0.2424, 0, 0.7295]], "relaxed_in": "r²SCAN", "starting_structure": "a calculated one from the Alexandria database"}, "ground_state": {"method": "r²SCAN", "program": "dft", "energy_above_hull_meV_per_atom": 140, "magnetic_order": "none"}, "notes_on_the_results": {"notes": ["The free electrons' plasma energy is 5.24 eV (6.1 at 22° from a, 5.7 along b and 3.6 at 28° from c). The plasmon is given for light polarised in the direction in which the crystal conducts best. That polarisation's ε₁ first rises through zero at 1.85 eV, but with an ε₂ of 14 that is too damped to count as a plasmon. The lowest zero that is sharp, or has little loss, is the plasmon at 13.39 eV.", "Up to 8 eV, the mean ε₂ of the transitions between bands has local peaks of 19 at 2.8 eV and 19 at 3.4 eV. For light polarised in the direction in which the crystal conducts best, the ε₂ of the transitions between bands is already over 1 at 0.3 eV, the lowest energy that is looked at, so no onset is given. A clear window, in which it stays under 1 just above the plasmon, is looked for only where the plasmon lies under 5 eV.", "At 633 nm, by axis, ε is −4.5 + 19i at 21° from c, 6.4 + 13i along b and 8.7 + 11i at 27° from a. Depending on the polarisation, the reflectance runs from 38 to 58%, a contrast of 20 points.", "Between 0.5 and 5 eV, a small sphere of it in water absorbs with its most prominent peak at 2.32 eV, where its cross-section for each volume is 13 μm² per μm³ and ε is 0.18 + 15i for the polarisation that absorbs most. By 5 eV that cross-section has risen further, to 63. The sphere's plasmon needs ε₁ near −3.5 and a small ε₂.", "From 0.70 eV to 2.30 eV, ε₁ is negative for one polarisation and positive for another, and that is the widest of several such stretches. But to count as hyperbolic it has to be larger in size than ε₂ in both, and no such range is 0.05 eV wide. Within that stretch it comes nearest at 1.39 eV, where ε is −7.0 + 14i at 20° from a and 8.1 + 16i at 26° from c.", "The remaining notes are on the crystal's structure and ground state.", "Another structure of this formula, one built by analogy in space group I4/mmm, lies 64 meV per atom below the crystal."]}, "run_times": {"this_property": ["r²SCAN single point with independent-particle optics (6 atoms, 486 k-points, 79 bands, k·p interpolation between the k-points): 2.6 min on 4 vCPUs (Intel Xeon)."]}}